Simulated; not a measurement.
{"formula": "Ga5As3S3", "space_group": "Pmm2", "property": "point defect", "of": {"defect": "C on As's site", "site": ["As", "1c", 0.5, 0, 0.2597]}, "method": {"name": "HSE06 supercell at one k-point, with the atoms held where r²SCAN left them after a search in PBEsol, and corrected for its size", "program": "VASP 6.6.1, with our DFT code for the band gap and the permittivities, and pydefect 0.10.1 for the correction"}, "notes": ["Only the nearest neighbours are listed, so longer bonds may be left out.", "A shallow level's depth isn't the hybrid's own, since the model takes its mass and permittivity from the study in r²SCAN.", "The remaining notes are on the crystal's structure and ground state.", "The gap in r²SCAN is typically 20 to 30% too narrow, by our tests."], "caution": "Some of these results are doubtful; see the notes after them.", "structure": {"cell": {"a": 3.884, "b": 11.606, "c": 5.577}, "sites": [["Ga", "1a", 0, 0, 0], ["Ga", "2g", 0, 0.3454, 0.0274], ["Ga", "2h", 0.5, 0.1748, 0.5042], ["As", "1c", 0.5, 0, 0.2597], ["As", "2g", 0, 0.1767, 0.7627], ["S", "1b", 0, 0.5, 0.7964], ["S", "2h", 0.5, 0.3401, 0.2738]], "relaxed_in": "r²SCAN", "starting_structure": "a calculated one, made by putting other elements into a structure from the Materials Project or the Crystallography Open Database and relaxing it with the learned potential PET-OMat"}, "values": {"host_band_gap_eV": 1.71, "stable_charges": [0, -1], "transition_levels": [{"charges": "0/-1", "above_valence_band_eV": 0.03, "below_conduction_band_eV": 1.68, "kind": "shallow acceptor"}]}, "ground_state": {"method": "r²SCAN", "program": "our DFT code", "energy_above_hull_meV_per_atom": 20, "magnetic_order": "none"}, "notes_on_the_results": {"notes": ["Charges from +1 to −1 were calculated, in a supercell of 55 atoms whose images lie 9.6 Å apart. There, at one mean-value k-point, away from Γ, VASP relaxed ten defect structures with PBEsol, and then, with r²SCAN, the best at each charge that the defect held. A relaxation stops, often at its first step in the second functional, once it is predicted to gain under 4 meV more in the first or 8 meV in the second, and that gain is counted. One that runs out of steps may have up to 50 meV left. The size correction (after Kumagai and Oba) uses a static permittivity of 10.2 to 12.7 by axis. Of two sites it is on the one that is lowest at a charge of −1, by 0.06 eV in PBEsol. Its other charges were started only there, and on another site its levels may differ.", "VASP then ran HSE06 on two of the defect's structures and on the perfect cell, with the atoms held. Those are the states that were stable in r²SCAN or might become so, and the hybrid hasn't tested any other charge. The valence-band top is the perfect cell's highest level, moved by r²SCAN's step from its k-point to the true top, and the gap of 1.7 eV is HSE06's by our DFT code.", "As the Fermi level rises through the gap, the defect's charge goes from 0 to −1. (0/−1) is shallow: no deeper state of its hole was found, and a hydrogen-like model with a calculated band mass of 0.29 free-electron masses binds it by roughly 0.032 eV. No positive state was found to be stable in the gap.", "Counting from the valence-band top, the study from r²SCAN's energies, in the same gap, has (0/−1) shallow, about 0.032 eV from the valence-band top by a hydrogen-like model.", "At a charge of −1, it has 4 Ga at 2.02 Å, where As had 4 Ga at 2.43 Å.", "In HSE06 some of the charge is in a band at a charge of 0, so that state is left out.", "These further numbers aren't settled. A state at a charge of 0 isn't counted, since some of the charge is in a band. If it is counted, then by HSE06's own states, at 0 and −1, (0/−1) lies 0.03 eV above the valence-band top. The energy of so spread a hole depends on the cell. At its one k-point, the perfect crystal's highest filled level lies 0.24 eV below the valence-band top, and the hole gains up to 0.10 eV by exchange with itself."], "on_the_method": {"known_error": "Only two deep acceptors' levels were checked, which were 0.06 and 0.13 eV deeper than measured."}}, "run_times": {"this_property": ["Our DFT code, r²SCAN single point (11 atoms, 32 k-points): 12 s on 4 vCPUs (Intel Xeon).", "Our DFT code, HSE06 single point with band energies (11 atoms, 64 k-points, bands at 4 k-points): 1.8 min on 16 vCPUs (AMD EPYC).", "Our DFT code, r²SCAN single point with band energies (11 atoms, 72 k-points, bands at 4 k-points): 20 s on 4 vCPUs (Intel Xeon).", "Our DFT code, r²SCAN DFPT Γ-point phonons, permittivity and Born charges with their ground state (11 atoms, 100 k-points, further k-points of its own for the field's response): 2.2 min on 16 vCPUs (Intel Xeon).", "pydefect, finite-size charge corrections, 10 runs: 2 to 3 s each on 4 vCPUs (AMD EPYC), summing to 23 s.", "Its runs, timed or not, include those on the perfect crystal, and the semilocal search for the defect's structures."]}}